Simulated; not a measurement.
{"series": "Metals through monolayer h-BN with a single B vacancy, at 2% biaxial tension", "what_changes": "the metal", "about": "These values are gathered from the members' own records, and the series may have further members that aren't given here. A pair of members is compared in the methods that have both. The methods disagree on it if two put it in opposite orders, each by more than any stated margin, and it's otherwise too close to tell if one is within that margin. Signs are counted likewise. A percentage is null where the mean size is within the margin. Agreement between methods doesn't show that they're right.", "quantities": [{"quantity": "the barrier for one neutral atom to pass through, from where it lands on the upper face (0 where it falls into the opening; a low one can hide a deep trap, as it leaves out the energy to get away), in eV", "methods_and_checks": ["Plane-wave PAW DFT in our DFT code, on a neutral, free-standing sheet. r²SCAN+rVV10 (in TaS₂ and NbS₂, rev-vdW-DF2) relaxed the minima and paths, which the learned potential PET-MAD-S 1.6 proposed, and the other functionals are single points at its structures. The barriers are unchecked, as we found no measured one for a metal's passage through a known opening. Against related measurements, mostly on supported sheets or bulk crystals, r²SCAN+rVV10 missed two of our marks. Taking a top under the free atom's energy plus 0.3 eV as passable, it gave 4 of 5 reported outcomes (3 of them inferred with DFT's help), but not the only one that was blocked, Au at bilayer silica. For K on graphene it gave a binding 46% (0.46 eV) stronger, and a height just over 7% lower, than those on graphite, against marks of 25% and 7%. It met our marks on 6 bond lengths in graphene's holes (1.2% off on average; 4 are EXAFS fits of N-doped carbon powders) and on adatoms' sites and magnetism (5 of 6 right, but not Co's site). The search can miss a lower path or minimum. A second one, with other random starts and twice the effort, moved 5 of 58 random cases' barriers by over 0.1 eV: one down by 0.4 eV (53%), and four up by 8 to 14%. Another learned potential led DFT to a barrier over 0.1 eV lower in 2 of 27 (by 4 to 5%), and to such a deeper minimum in 1 of 28 (by 7% of its binding). Cells about twice as large moved 10 barriers by 0.05 eV on average (1.5% of their mean, but 45% of the smallest), and their binding energies by up to 7%, though the cases that depend most on the k-mesh weren't among them. In 4 cases VASP, on the same structures, differed by up to 0.02 eV in the barrier (at most 8%) and up to 0.13 eV in the binding energy (29% of that one)."], "members": [{"member": "Li", "note": "In r²SCAN+rVV10 the opening holds the atom 4.9 eV more tightly than the perfect sheet does, so getting away costs more than passing.", "r²SCAN+rVV10": 1.36, "HSE06+rVV10": 1.38, "rev-vdW-DF2": 1.33, "RPBE": 1.37}, {"member": "Na", "note": "In r²SCAN+rVV10 the opening holds the atom 3.9 eV more tightly than the perfect sheet does, so getting away costs more than passing.", "r²SCAN+rVV10": 2.89, "HSE06+rVV10": 2.97, "rev-vdW-DF2": 2.84, "RPBE": 2.93}, {"member": "Al", "note": "In r²SCAN+rVV10 the opening holds the atom 11.1 eV more tightly than the perfect sheet does, so getting away costs more than passing. The program couldn't confirm that the top is a first-order saddle.", "r²SCAN+rVV10": 0.0, "HSE06+rVV10": 0.0, "rev-vdW-DF2": 0.01, "RPBE": 0.01}, {"member": "Ti", "note": "In r²SCAN+rVV10 the opening holds the atom 10.6 eV more tightly than the perfect sheet does, so getting away costs more than passing.", "r²SCAN+rVV10": 1.04, "HSE06+rVV10": 0.97, "rev-vdW-DF2": 1.07, "RPBE": 1.13}, {"member": "Cr", "note": "In r²SCAN+rVV10 the opening holds the atom 8.9 eV more tightly than the perfect sheet does, so getting away costs more than passing.", "r²SCAN+rVV10": 1.27, "HSE06+rVV10": 1.12, "rev-vdW-DF2": 1.1, "RPBE": 1.25}, {"member": "Mn", "note": "In r²SCAN+rVV10 the opening holds the atom 8.0 eV more tightly than the perfect sheet does, so getting away costs more than passing.", "r²SCAN+rVV10": 0.47, "HSE06+rVV10": 0.41, "rev-vdW-DF2": 0.55, "RPBE": 0.56}, {"member": "Co", "note": "In r²SCAN+rVV10 the opening holds the atom 7.4 eV more tightly than the perfect sheet does, so getting away costs more than passing.", "r²SCAN+rVV10": 0.13, "HSE06+rVV10": 0.13, "rev-vdW-DF2": 0.55, "RPBE": 0.55}, {"member": "Ni", "note": "In r²SCAN+rVV10 the opening holds the atom 7.2 eV more tightly than the perfect sheet does, so getting away costs more than passing.", "r²SCAN+rVV10": 0.74, "HSE06+rVV10": 0.74, "rev-vdW-DF2": 0.77, "RPBE": 0.83}, {"member": "Cu", "note": "In r²SCAN+rVV10 the opening holds the atom 6.0 eV more tightly than the perfect sheet does, so getting away costs more than passing.", "r²SCAN+rVV10": 0.66, "HSE06+rVV10": 0.64, "rev-vdW-DF2": 0.65, "RPBE": 0.76}, {"member": "Mo", "note": "In r²SCAN+rVV10 the opening holds the atom 9.0 eV more tightly than the perfect sheet does, so getting away costs more than passing.", "r²SCAN+rVV10": 1.78, "HSE06+rVV10": 1.67, "rev-vdW-DF2": 1.68, "RPBE": 1.85}, {"member": "Ru", "note": "In r²SCAN+rVV10 the opening holds the atom 7.7 eV more tightly than the perfect sheet does, so getting away costs more than passing.", "r²SCAN+rVV10": 1.58, "HSE06+rVV10": 1.66, "rev-vdW-DF2": 1.57, "RPBE": 1.78}, {"member": "Rh", "note": "In r²SCAN+rVV10 the opening holds the atom 7.3 eV more tightly than the perfect sheet does, so getting away costs more than passing.", "r²SCAN+rVV10": 2.09, "HSE06+rVV10": 2.17, "rev-vdW-DF2": 2.04, "RPBE": 2.26}, {"member": "Pd", "note": "In r²SCAN+rVV10 the opening holds the atom 4.5 eV more tightly than the perfect sheet does, so getting away costs more than passing.", "r²SCAN+rVV10": 1.32, "HSE06+rVV10": 1.37, "rev-vdW-DF2": 1.33, "RPBE": 1.44}, {"member": "Ag", "note": "In r²SCAN+rVV10 the cell's moment is 2 μB at the upper landing and 0 at the top, so the barrier assumes that the spin changes freely on the way. In r²SCAN+rVV10 the opening holds the atom 3.5 eV more tightly than the perfect sheet does, so getting away costs more than passing.", "r²SCAN+rVV10": 1.21, "HSE06+rVV10": 1.3, "rev-vdW-DF2": 1.06, "RPBE": 1.18}, {"member": "In", "note": "In r²SCAN+rVV10 the opening holds the atom 5.6 eV more tightly than the perfect sheet does, so getting away costs more than passing.", "r²SCAN+rVV10": 0.71, "HSE06+rVV10": 0.63, "rev-vdW-DF2": 0.84, "RPBE": 0.93}, {"member": "Ta", "note": "In r²SCAN+rVV10 the cell's moment is 2 μB at the upper landing and 0 at the top, so the barrier assumes that the spin changes freely on the way. In r²SCAN+rVV10 the opening holds the atom 11.0 eV more tightly than the perfect sheet does, so getting away costs more than passing.", "r²SCAN+rVV10": 0.68, "HSE06+rVV10": 0.64, "rev-vdW-DF2": 0.56, "RPBE": 0.81}, {"member": "W", "note": "In r²SCAN+rVV10 the cell's moment is 3 μB at the upper landing and 1 at the top, so the barrier assumes that the spin changes freely on the way. In r²SCAN+rVV10 the opening holds the atom 10.1 eV more tightly than the perfect sheet does, so getting away costs more than passing.", "r²SCAN+rVV10": 1.13, "HSE06+rVV10": 1.13, "rev-vdW-DF2": 0.91, "RPBE": 1.22}, {"member": "Ir", "note": "In r²SCAN+rVV10 the opening holds the atom 8.1 eV more tightly than the perfect sheet does, so getting away costs more than passing.", "r²SCAN+rVV10": 1.69, "HSE06+rVV10": 1.75, "rev-vdW-DF2": 1.68, "RPBE": 1.91}, {"member": "Pt", "note": "In r²SCAN+rVV10 the opening holds the atom 5.3 eV more tightly than the perfect sheet does, so getting away costs more than passing.", "r²SCAN+rVV10": 1.06, "HSE06+rVV10": 1.09, "rev-vdW-DF2": 1.09, "RPBE": 1.2}, {"member": "Au", "note": "In r²SCAN+rVV10 the cell's moment is 2 μB at the upper landing and 0 at the top, so the barrier assumes that the spin changes freely on the way. In r²SCAN+rVV10 the opening holds the atom 3.4 eV more tightly than the perfect sheet does, so getting away costs more than passing.", "r²SCAN+rVV10": 0.77, "HSE06+rVV10": 0.74, "rev-vdW-DF2": 0.65, "RPBE": 0.73}], "agreement": {"margin": 0.1, "all methods": {"on_each_member's_sign": {"agree": 19, "disagree": 0, "too_close_to_tell": 1}, "on_each_pair's_order": {"agree": 154, "disagree": 2, "too_close_to_tell": 34}}, "HSE06+rVV10 against r²SCAN+rVV10": {"on_each_member's_sign": {"agree": 19, "disagree": 0, "too_close_to_tell": 1}, "on_each_pair's_order": {"agree": 165, "disagree": 0, "too_close_to_tell": 25}, "mean_difference": -0.0035, "mean_absolute_difference_as_percent_of_the_mean_size": 4.7, "mean_absolute_difference_in_changes_between_members_as_percent_of_their_mean_size": 10.3}, "rev-vdW-DF2 against r²SCAN+rVV10": {"on_each_member's_sign": {"agree": 19, "disagree": 0, "too_close_to_tell": 1}, "on_each_pair's_order": {"agree": 159, "disagree": 0, "too_close_to_tell": 31}, "mean_difference": -0.015, "mean_absolute_difference_as_percent_of_the_mean_size": 7.9, "mean_absolute_difference_in_changes_between_members_as_percent_of_their_mean_size": 18.2}, "RPBE against r²SCAN+rVV10": {"on_each_member's_sign": {"agree": 19, "disagree": 0, "too_close_to_tell": 1}, "on_each_pair's_order": {"agree": 165, "disagree": 0, "too_close_to_tell": 25}, "mean_difference": 0.106, "mean_absolute_difference_as_percent_of_the_mean_size": 10.2, "mean_absolute_difference_in_changes_between_members_as_percent_of_their_mean_size": 15.5}}}, {"quantity": "the atom's binding energy in the deepest minimum that was found at the opening with the sheet's atoms in their places, from the free atom (positive where it binds), in eV", "methods_and_checks": ["Plane-wave PAW DFT in our DFT code, on a neutral, free-standing sheet. r²SCAN+rVV10 (in TaS₂ and NbS₂, rev-vdW-DF2) relaxed the minima and paths, which the learned potential PET-MAD-S 1.6 proposed, and the other functionals are single points at its structures. The barriers are unchecked, as we found no measured one for a metal's passage through a known opening. Against related measurements, mostly on supported sheets or bulk crystals, r²SCAN+rVV10 missed two of our marks. Taking a top under the free atom's energy plus 0.3 eV as passable, it gave 4 of 5 reported outcomes (3 of them inferred with DFT's help), but not the only one that was blocked, Au at bilayer silica. For K on graphene it gave a binding 46% (0.46 eV) stronger, and a height just over 7% lower, than those on graphite, against marks of 25% and 7%. It met our marks on 6 bond lengths in graphene's holes (1.2% off on average; 4 are EXAFS fits of N-doped carbon powders) and on adatoms' sites and magnetism (5 of 6 right, but not Co's site). The search can miss a lower path or minimum. A second one, with other random starts and twice the effort, moved 5 of 58 random cases' barriers by over 0.1 eV: one down by 0.4 eV (53%), and four up by 8 to 14%. Another learned potential led DFT to a barrier over 0.1 eV lower in 2 of 27 (by 4 to 5%), and to such a deeper minimum in 1 of 28 (by 7% of its binding). Cells about twice as large moved 10 barriers by 0.05 eV on average (1.5% of their mean, but 45% of the smallest), and their binding energies by up to 7%, though the cases that depend most on the k-mesh weren't among them. In 4 cases VASP, on the same structures, differed by up to 0.02 eV in the barrier (at most 8%) and up to 0.13 eV in the binding energy (29% of that one)."], "members": [{"member": "Li", "r²SCAN+rVV10": 5.04, "HSE06+rVV10": 4.99, "rev-vdW-DF2": 5.21, "RPBE": 4.87}, {"member": "Na", "r²SCAN+rVV10": 4.07, "HSE06+rVV10": 3.97, "rev-vdW-DF2": 4.11, "RPBE": 3.75}, {"member": "Al", "note": "The program couldn't confirm that the top is a first-order saddle.", "r²SCAN+rVV10": 11.44, "HSE06+rVV10": 11.75, "rev-vdW-DF2": 11.05, "RPBE": 10.2}, {"member": "Ti", "r²SCAN+rVV10": 11.56, "HSE06+rVV10": 11.68, "rev-vdW-DF2": 11.96, "RPBE": 11.04}, {"member": "Cr", "r²SCAN+rVV10": 9.2, "HSE06+rVV10": 9.09, "rev-vdW-DF2": 9.46, "RPBE": 8.62}, {"member": "Mn", "r²SCAN+rVV10": 8.17, "HSE06+rVV10": 7.8, "rev-vdW-DF2": 8.39, "RPBE": 7.6}, {"member": "Co", "r²SCAN+rVV10": 8.26, "HSE06+rVV10": 7.91, "rev-vdW-DF2": 8.55, "RPBE": 7.5}, {"member": "Ni", "r²SCAN+rVV10": 8.06, "HSE06+rVV10": 7.58, "rev-vdW-DF2": 8.14, "RPBE": 7.23}, {"member": "Cu", "r²SCAN+rVV10": 6.67, "HSE06+rVV10": 6.17, "rev-vdW-DF2": 6.24, "RPBE": 5.46}, {"member": "Mo", "r²SCAN+rVV10": 9.29, "HSE06+rVV10": 9.58, "rev-vdW-DF2": 9.81, "RPBE": 8.73}, {"member": "Ru", "r²SCAN+rVV10": 8.8, "HSE06+rVV10": 8.84, "rev-vdW-DF2": 9.39, "RPBE": 8.26}, {"member": "Rh", "r²SCAN+rVV10": 8.46, "HSE06+rVV10": 8.44, "rev-vdW-DF2": 9.01, "RPBE": 7.87}, {"member": "Pd", "r²SCAN+rVV10": 5.92, "HSE06+rVV10": 5.52, "rev-vdW-DF2": 5.87, "RPBE": 4.85}, {"member": "Ag", "r²SCAN+rVV10": 3.84, "HSE06+rVV10": 3.66, "rev-vdW-DF2": 3.77, "RPBE": 2.89}, {"member": "In", "r²SCAN+rVV10": 5.96, "HSE06+rVV10": 6.35, "rev-vdW-DF2": 5.83, "RPBE": 4.95}, {"member": "Ta", "r²SCAN+rVV10": 11.91, "HSE06+rVV10": 12.12, "rev-vdW-DF2": 11.83, "RPBE": 10.87}, {"member": "W", "r²SCAN+rVV10": 10.51, "HSE06+rVV10": 10.79, "rev-vdW-DF2": 10.83, "RPBE": 9.72}, {"member": "Ir", "r²SCAN+rVV10": 9.25, "HSE06+rVV10": 9.48, "rev-vdW-DF2": 9.68, "RPBE": 8.49}, {"member": "Pt", "r²SCAN+rVV10": 7.14, "HSE06+rVV10": 7.11, "rev-vdW-DF2": 7.29, "RPBE": 6.19}, {"member": "Au", "r²SCAN+rVV10": 3.99, "HSE06+rVV10": 3.92, "rev-vdW-DF2": 3.93, "RPBE": 2.94}], "agreement": {"margin": 0.1, "all methods": {"on_each_member's_sign": {"agree": 20, "disagree": 0}, "on_each_pair's_order": {"agree": 177, "disagree": 3, "too_close_to_tell": 10}}, "HSE06+rVV10 against r²SCAN+rVV10": {"on_each_member's_sign": {"agree": 20, "disagree": 0}, "on_each_pair's_order": {"agree": 182, "disagree": 1, "too_close_to_tell": 7}, "mean_difference": -0.0395, "mean_absolute_difference_as_percent_of_the_mean_size": 2.9, "mean_absolute_difference_in_changes_between_members_as_percent_of_their_mean_size": 11.0}, "rev-vdW-DF2 against r²SCAN+rVV10": {"on_each_member's_sign": {"agree": 20, "disagree": 0}, "on_each_pair's_order": {"agree": 182, "disagree": 1, "too_close_to_tell": 7}, "mean_difference": 0.141, "mean_absolute_difference_as_percent_of_the_mean_size": 3.3, "mean_absolute_difference_in_changes_between_members_as_percent_of_their_mean_size": 11.5}, "RPBE against r²SCAN+rVV10": {"on_each_member's_sign": {"agree": 20, "disagree": 0}, "on_each_pair's_order": {"agree": 180, "disagree": 1, "too_close_to_tell": 9}, "mean_difference": -0.776, "mean_absolute_difference_as_percent_of_the_mean_size": 9.8, "mean_absolute_difference_in_changes_between_members_as_percent_of_their_mean_size": 11.5}}}]}